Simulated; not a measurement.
{"formula": "Sr2Ca3Ga5Si5", "space_group": "P-6m2", "property": "phonon-limited electrical resistivity", "method": {"name": "An attempt at harmonic phonons and their coupling to the electrons by linear response in r²SCAN, without spin–orbit coupling", "program": "dft", "known_error": "In our tests, several metals that have been made had an imaginary phonon in PBEsol, and of the 48 that didn't, three had one in r²SCAN."}, "values": {"resistivity_300K_microohm_cm": null}, "structure": {"cell": {"a": 4.138, "c": 22.685}, "sites": [["Sr", "2g", 0, 0, 0.2013], ["Ca", "1a", 0, 0, 0], ["Ca", "2g", 0, 0, 0.4036], ["Ga", "1d", "1/3", "2/3", 0.5], ["Ga", "2h", "1/3", "2/3", 0.3162], ["Ga", "2i", "2/3", "1/3", 0.0841], ["Si", "1f", "2/3", "1/3", 0.5], ["Si", "2h", "1/3", "2/3", 0.104], ["Si", "2i", "2/3", "1/3", 0.3002]], "relaxed_in": "r²SCAN", "starting_structure": "a calculated one, made by putting other elements into a structure from the Materials Project or the Crystallography Open Database and relaxing it with the learned potential PET-OMat"}, "ground_state": {"method": "r²SCAN", "program": "dft", "energy_above_hull_meV_per_atom": 2, "magnetic_order": "none"}, "notes_on_the_results": {"notes": ["No value is given. In r²SCAN it has an imaginary harmonic phonon, of 4.1i meV at Γ. The crystal may distort, or be held by its atoms' own motion, or the functional may be wrong. A mode this small can also come from too few k-points. In that phonon, Ga has 67% of the atoms' mean square displacement and Si 33%. That displacement is 100% along c. Of the mean square motion between Ga and its nearest neighbours (Si), nearly all is across the bonds."]}, "run_times": {"this_property": ["r²SCAN single point (15 atoms, 36 k-points): 10 s on 4 vCPUs (Intel Xeon).", "r²SCAN single point (15 atoms, 432 k-points): 12 s on 16 vCPUs (Intel Xeon).", "r²SCAN relaxation (15 atoms, 162 k-points, 2 steps): 5 s on 16 vCPUs (AMD EPYC).", "r²SCAN DFPT electron–phonon coupling with its ground state, Boltzmann resistivity and Eliashberg equations, stopped early after an imaginary phonon (15 atoms, 243 k-points, 9-point q-mesh): 16 min on 60 vCPUs (Intel Xeon).", "Together these used 16 vCPU-hours."]}}